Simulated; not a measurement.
{"material": "TiAl(101) on Hf-ended SrHfO₃(010) (orthorhombic perovskite structure)", "family": "metal films on oxides and halides", "design": {"metal": "TiAl(101)", "substrate": "SrHfO3(010):Hf"}, "interface": "TiAl(101) on Hf-ended SrHfO₃(010) (orthorhombic perovskite structure)", "metal_structure": "L1₀", "model": "A clean film on a clean face, at 0 K. It is strained to a common cell with at least six of its atoms to a layer, and never to a smaller one or a multiple of that, even where the two lattices match, so it usually meets the face at many different sites. The work of adhesion is the work to part them, or twice the metal's surface energy if that is less. The contact angle follows from it by the Young–Dupré equation.", "method": "r²SCAN+rVV10 with PAW at 450 eV, in the DFT code. The learned potential PET-MAD searched for the face's reconstruction and the film's placing, and DFT relaxed the lowest that it found, with the ceramic's lower half held and the film's outer layers rigid. There is no dipole correction. Each material's crystal and surface energy, and an insulator's band edges, were calculated once beforehand, and aren't among this design's timed runs.", "check_against_measurements": {"summary": "The work of adhesion was compared with published wetting, mostly read at second hand (Harding 1970, Ogino 1973, Li 1992, Gladkikh 2015, and others). Nearly all is of liquid drops, whose works were divided by 0.78, the median ratio of the liquids' measured tensions to the calculated surface energies. On 46 pairs, changes were 0.73 J/m² off, against 0.84 for predicting none, but changes of substrate alone were no better than predicting none, and Fe, Co and Ni on silica came out about 1 J/m² too low. So the least change is supported only for a change of metal. A single contact angle, fitted to all pairs, does better, at 0.60. Pairs that reacted in the laboratory were left out, though some are allowed here, such as Ti on MgO. The angle was not scored, and the height and the barrier are unchecked. Three pairs that were found later, on Y₂O₃ and BaTiO₃, were missed by 0.4 to 0.6 J/m², and leave those figures nearly as they are. Only 16 of the listed crystals were compared, so the rest are unchecked, as are films of Sb, Bi and compounds.", "properties": {"work of adhesion": {"bar": "missed, with an error in a change of 0.73 J/m² where at most 0.45 was allowed, and 73% of signs right where 80% were needed", "least_change_taken_as_resolved": "0.8 J/m²"}}, "failed": {"a work of adhesion's change between two substrates": "an error in a change of 0.68 J/m², against a bar of 0.45 and 0.60 for predicting no change"}}, "warnings": ["This face's ending names its highest atoms, or an ionic crystal's highest cation, which needn't make up its whole outer plane.", "The film is perfectly ordered, and none of its elements is let gather at a face. Its contact angle is only formal."], "work_of_adhesion_J_per_m2": 1.56, "work_to_part_J_per_m2": 1.56, "work_to_part_before_sides_relax_J_per_m2": 2.94, "work_to_part_by_PET_MAD_J_per_m2": 1.14, "contact_angle_degrees": 104, "metal_surface_energy_J_per_m2": 2.05, "ceramic_surface_energy_mean_of_both_faces_J_per_m2": 1.52, "first_layer_above_highest_ceramic_atom_angstrom": 1.92, "first_layer_to_nearest_ceramic_atom": {"Al–Sr": {"least_angstrom": 4.72, "mean_angstrom": 5.01}, "Al–O": {"least_angstrom": 1.88, "mean_angstrom": 3.08}, "Al–Hf": {"least_angstrom": 2.93, "mean_angstrom": 3.16}, "Ti–Sr": {"least_angstrom": 4.36, "mean_angstrom": 4.77}, "Ti–O": {"least_angstrom": 1.93, "mean_angstrom": 2.51}, "Ti–Hf": {"least_angstrom": 3.02, "mean_angstrom": 3.12}}, "in_the_top_angstrom_of_a_cell_of_the_bare_face": "4 O and 2 Hf", "area_angstrom2": 99.8, "film_principal_strains": [0.0646, -0.0326], "angle_as_laid_between_film_shortest_in_plane_bond_and_face_shortest_repeat_degrees": 33.6, "k_mesh": [5, 2, 1], "electron_barrier_with_HSE06_edges_eV": 1.88, "ceramic_HSE06_gap_on_its_mesh_eV": 5.88, "barrier_range_over_the_middle_atoms_eV": 0.87, "barrier_definition": "The bulk's HSE06 conduction edge, lined up on the electrostatic potential at the slab's middle atoms, less the slab's r²SCAN+rVV10 Fermi level. The range is the span of those atoms' line-ups. That span is between single sites of a thin, relaxed slab, and isn't the mean's error. In 173 test designs the innermost atoms alone moved the mean by at most about 0.25 eV.", "bulk_HSE06_and_r2SCAN_edges_seconds_on_16_CPUs": 79, "crystals": ["SrHfO₃ is indexed in Pnma, with a = 5.781 Å, b = 8.139 Å, c = 5.754 Å, as DFT relaxed it. It started from the Materials Project's entry mp-3378, which PET-MAD relaxed first.", "TiAl is indexed in P4/mmm, with a = 2.806 Å, c = 4.057 Å, as DFT relaxed it. It started from the Materials Project's entry mp-1953, which PET-MAD relaxed first."], "structure_relaxed_by_PET_MAD": {"cell_angstrom": [[5.754, 0.0, 0.0], [0.0, 17.343, 0.0], [0.0, 0.0, 26.66]], "elements": ["Sr", "Sr", "Sr", "Sr", "Sr", "Sr", "O", "O", "O", "O", "O", "O", "O", "O", "O", "O", "O", "O", "Hf", "Hf", "Hf", "Hf", "Hf", "Hf", "O", "O", "O", "O", "O", "O", "Sr", "Sr", "Sr", "Sr", "Sr", "Sr", "O", "O", "O", "O", "O", "O", "O", "O", "O", "O", "O", "O", "Hf", "Hf", "Hf", "Hf", "Hf", "Hf", "O", "O", "O", "O", "O", "O", "Ti", "Ti", "Ti", "Ti", "Ti", "Ti", "Ti", "Al", "Al", "Al", "Al", "Al", "Al", "Al", "Ti", "Ti", "Ti", "Ti", "Ti", "Ti", "Ti", "Al", "Al", "Al", "Al", "Al", "Al", "Al", "Ti", "Ti", "Ti", "Ti", "Ti", "Ti", "Ti", "Al", "Al", "Al", "Al", "Al", "Al", "Al", "Ti", "Ti", "Ti", "Ti", "Ti", "Ti", "Ti", "Al", "Al", "Al", "Al", "Al", "Al", "Al"], "positions_angstrom": [[5.654, 5.559, 5.641], [5.654, 11.34, 5.641], [5.654, 17.121, 5.641], [2.976, 2.668, 5.642], [2.976, 8.449, 5.642], [2.976, 14.23, 5.642], [5.371, 3.041, 5.5], [5.371, 8.822, 5.5], [5.371, 14.603, 5.5], [3.26, 0.15, 5.5], [3.26, 5.931, 5.5], [3.26, 11.712, 5.5], [1.665, 4.096, 7.228], [1.665, 9.878, 7.228], [1.665, 15.659, 7.228], [1.212, 1.206, 7.228], [1.212, 6.987, 7.228], [1.212, 12.768, 7.228], [2.87, 17.318, 7.483], [2.87, 5.756, 7.483], [2.87, 11.537, 7.483], [0.007, 2.865, 7.483], [0.007, 8.646, 7.483], [0.007, 14.427, 7.483], [4.503, 4.524, 7.822], [4.503, 10.305, 7.822], [4.503, 16.086, 7.822], [4.128, 1.633, 7.822], [4.128, 7.414, 7.822], [4.128, 13.195, 7.822], [2.944, 2.961, 9.663], [2.877, 8.857, 9.527], [2.866, 14.362, 9.57], [5.694, 0.071, 9.676], [5.738, 5.991, 9.519], [5.759, 11.577, 9.566], [2.41, 5.603, 9.569], [2.489, 11.714, 9.553], [2.487, 17.533, 9.691], [0.38, 2.676, 9.693], [0.418, 8.498, 9.551], [0.433, 14.522, 9.58], [4.281, 1.496, 11.942], [4.183, 7.377, 11.025], [4.388, 12.932, 11.091], [4.544, 4.48, 11.118], [4.321, 10.153, 11.079], [4.13, 15.843, 11.128], [0.112, 3.04, 11.688], [-0.045, 8.762, 11.556], [-0.162, 14.449, 11.495], [2.777, -0.062, 11.693], [3.023, 5.848, 11.465], [2.899, 11.512, 11.588], [1.355, 1.412, 12.212], [1.178, 6.912, 11.932], [1.68, 13.329, 11.94], [1.929, 4.056, 12.019], [1.422, 10.14, 11.395], [1.028, 16.134, 12.054], [6.23, 16.204, 14.008], [7.718, 13.681, 13.804], [4.33, 18.828, 13.993], [6.728, 23.971, 13.815], [8.198, 21.419, 13.961], [5.142, 26.248, 14.602], [3.598, 28.733, 14.592], [4.859, 13.797, 14.332], [6.458, 28.626, 14.277], [9.078, 16.248, 14.373], [5.359, 21.369, 14.401], [7.253, 18.819, 14.121], [3.845, 23.756, 14.318], [8.036, 26.353, 14.265], [9.079, 14.622, 16.535], [4.934, 29.497, 16.642], [7.458, 17.141, 16.51], [4.019, 22.05, 16.61], [5.792, 19.591, 16.526], [8.182, 24.568, 16.528], [6.567, 27.044, 16.638], [6.219, 14.664, 16.486], [7.767, 29.579, 16.562], [4.598, 17.116, 16.488], [6.933, 22.116, 16.466], [8.665, 19.597, 16.425], [5.352, 24.463, 16.567], [3.671, 27.018, 16.669], [4.702, 15.454, 18.852], [6.346, 30.32, 18.852], [8.812, 17.932, 18.852], [5.524, 22.887, 18.852], [7.168, 20.409, 18.852], [3.88, 25.365, 18.852], [7.99, 27.842, 18.852], [7.579, 15.454, 18.852], [9.222, 30.32, 18.852], [5.935, 17.932, 18.852], [8.4, 22.887, 18.852], [4.291, 20.409, 18.852], [6.757, 25.364, 18.852], [5.113, 27.842, 18.852], [6.032, 16.256, 21.16], [7.676, 13.778, 21.16], [4.388, 18.734, 21.16], [6.854, 23.689, 21.16], [8.498, 21.211, 21.16], [5.21, 26.166, 21.16], [9.32, 28.644, 21.16], [4.799, 13.778, 21.16], [6.443, 28.644, 21.16], [8.909, 16.256, 21.16], [5.621, 21.211, 21.16], [7.265, 18.734, 21.16], [3.977, 23.689, 21.16], [8.087, 26.166, 21.16]]}, "structure_relaxed_by_DFT": {"cell_angstrom": [[5.754, 0.0, 0.0], [0.0, 17.343, 0.0], [0.0, 0.0, 26.66]], "elements": ["Sr", "Sr", "Sr", "Sr", "Sr", "Sr", "O", "O", "O", "O", "O", "O", "O", "O", "O", "O", "O", "O", "Hf", "Hf", "Hf", "Hf", "Hf", "Hf", "O", "O", "O", "O", "O", "O", "Sr", "Sr", "Sr", "Sr", "Sr", "Sr", "O", "O", "O", "O", "O", "O", "O", "O", "O", "O", "O", "O", "Hf", "Hf", "Hf", "Hf", "Hf", "Hf", "O", "O", "O", "O", "O", "O", "Ti", "Ti", "Ti", "Ti", "Ti", "Ti", "Ti", "Al", "Al", "Al", "Al", "Al", "Al", "Al", "Ti", "Ti", "Ti", "Ti", "Ti", "Ti", "Ti", "Al", "Al", "Al", "Al", "Al", "Al", "Al", "Ti", "Ti", "Ti", "Ti", "Ti", "Ti", "Ti", "Al", "Al", "Al", "Al", "Al", "Al", "Al", "Ti", "Ti", "Ti", "Ti", "Ti", "Ti", "Ti", "Al", "Al", "Al", "Al", "Al", "Al", "Al"], "positions_angstrom": [[5.654, 5.559, 5.641], [5.654, 11.34, 5.641], [5.654, 17.121, 5.641], [2.976, 2.668, 5.642], [2.976, 8.449, 5.642], [2.976, 14.23, 5.642], [5.371, 3.041, 5.5], [5.371, 8.822, 5.5], [5.371, 14.603, 5.5], [3.26, 0.15, 5.5], [3.26, 5.931, 5.5], [3.26, 11.712, 5.5], [1.665, 4.096, 7.228], [1.665, 9.878, 7.228], [1.665, 15.659, 7.228], [1.212, 1.206, 7.228], [1.212, 6.987, 7.228], [1.212, 12.768, 7.228], [2.87, 17.318, 7.483], [2.87, 5.756, 7.483], [2.87, 11.537, 7.483], [0.007, 2.865, 7.483], [0.007, 8.646, 7.483], [0.007, 14.427, 7.483], [4.503, 4.524, 7.822], [4.503, 10.305, 7.822], [4.503, 16.086, 7.822], [4.128, 1.633, 7.822], [4.128, 7.414, 7.822], [4.128, 13.195, 7.822], [2.945, 2.973, 9.639], [2.876, 8.863, 9.528], [2.869, 14.346, 9.567], [5.678, 0.07, 9.661], [5.745, 6.002, 9.518], [5.779, 11.566, 9.558], [2.406, 5.606, 9.555], [2.492, 11.716, 9.538], [2.478, 17.549, 9.662], [0.391, 2.676, 9.672], [0.432, 8.51, 9.532], [0.451, 14.542, 9.556], [4.311, 1.472, 11.852], [4.202, 7.368, 11.004], [4.405, 12.95, 11.053], [4.521, 4.466, 11.079], [4.337, 10.158, 11.034], [4.151, 15.851, 11.082], [0.086, 3.028, 11.659], [-0.039, 8.775, 11.547], [-0.142, 14.445, 11.464], [2.798, -0.053, 11.641], [3.026, 5.857, 11.449], [2.933, 11.514, 11.588], [1.39, 1.432, 12.246], [1.218, 6.936, 11.885], [1.69, 13.348, 11.89], [1.875, 4.071, 12.013], [1.44, 10.147, 11.39], [1.074, 16.151, 12.026], [6.258, 16.157, 13.958], [7.703, 13.668, 13.779], [4.327, 18.807, 13.952], [6.718, 23.971, 13.774], [8.138, 21.449, 13.933], [5.073, 26.236, 14.529], [3.524, 28.723, 14.547], [4.834, 13.762, 14.291], [6.381, 28.635, 14.239], [9.125, 16.221, 14.313], [5.29, 21.386, 14.356], [7.245, 18.802, 14.123], [3.853, 23.747, 14.296], [7.985, 26.384, 14.204], [9.041, 14.63, 16.484], [4.883, 29.528, 16.611], [7.477, 17.149, 16.417], [3.961, 22.082, 16.588], [5.784, 19.618, 16.442], [8.142, 24.585, 16.469], [6.532, 27.071, 16.57], [6.173, 14.676, 16.442], [7.718, 29.587, 16.514], [4.595, 17.112, 16.435], [6.869, 22.143, 16.405], [8.643, 19.618, 16.363], [5.31, 24.484, 16.518], [3.634, 27.033, 16.612], [4.667, 15.464, 18.779], [6.311, 30.33, 18.779], [8.777, 17.942, 18.779], [5.489, 22.897, 18.779], [7.133, 20.42, 18.779], [3.845, 25.375, 18.779], [7.955, 27.852, 18.779], [7.544, 15.464, 18.779], [9.188, 30.33, 18.779], [5.9, 17.942, 18.779], [8.366, 22.897, 18.779], [4.256, 20.419, 18.779], [6.722, 25.375, 18.779], [5.078, 27.852, 18.779], [5.997, 16.266, 21.087], [7.641, 13.788, 21.087], [4.353, 18.744, 21.087], [6.819, 23.699, 21.087], [8.463, 21.221, 21.087], [5.175, 26.176, 21.087], [9.285, 28.654, 21.087], [4.764, 13.788, 21.087], [6.408, 28.654, 21.087], [8.874, 16.266, 21.087], [5.586, 21.221, 21.087], [7.23, 18.744, 21.087], [3.942, 23.699, 21.087], [8.052, 26.176, 21.087]]}, "notes_on_the_results": {"warnings": ["The ceramic's highest atom, from which the height is taken, is one O that stands 0.45 Å higher than the top of the bare face. It needn't have risen alone."]}, "run_times": ["search of a film's placings with PET-MAD (116 atoms): 83 s on 16 vCPUs (Intel Xeon).", "r²SCAN+rVV10 relaxation of a slab, 5 runs (56 to 116 atoms): 65 to 548 s each on 16 vCPUs (AMD EPYC, Intel Xeon).", "r²SCAN+rVV10 levels of a slab (116 atoms): 90 s on 16 vCPUs (AMD EPYC)."]}